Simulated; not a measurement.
{"formula": "C5H8NO3PS", "space_group": "P2_1/c", "property": "electric field gradients and quadrupole couplings", "method": {"name": "r²SCAN+rVV10", "program": "dft", "known_error": "In our tests on 74 crystals, 83 quadrupole couplings of various elements lay typically 10% from the measured ones, and within 25% four times in five, though small ones can be far off."}, "notes": ["The gradients are for atoms at rest. Vzz is the tensor's principal value of largest size. A coupling is the size of eQVzz/h, for the isotope's tabulated quadrupole moment Q (Stone, IAEA, INDC(NDS)-0833, 2021). A site's number counts its element's sites in the structure's order.", "Our tests had no ²H, and no ¹⁴N in a molecule. Where water or a CH₃, NH₃ or NH₄ group turns, a measured coupling is an average, and can be far smaller.", "The remaining notes are on the crystal's structure and ground state.", "In a crystal of molecules, the gap in r²SCAN+rVV10 was typically 35 to 45% narrower than by G₀W₀ in our tests."], "caution": "Some of these results are doubtful; see the notes after them.", "values": {"sites": {"C1": {"Vzz_1e21_V_per_m2": 4.81, "asymmetry": 0.14}, "C2": {"Vzz_1e21_V_per_m2": 3.28, "asymmetry": 0.16}, "C3": {"Vzz_1e21_V_per_m2": 3.27, "asymmetry": 0.17}, "C4": {"Vzz_1e21_V_per_m2": -3.62, "asymmetry": 0.8}, "C5": {"Vzz_1e21_V_per_m2": -3.5, "asymmetry": 0.81}, "H1": {"Vzz_1e21_V_per_m2": 2.76, "asymmetry": 0.03, "isotope": "2H", "quadrupole_coupling_size_MHz": 0.191, "highest_NQR_line_MHz": 0.145}, "H2": {"Vzz_1e21_V_per_m2": 2.82, "asymmetry": 0.06, "isotope": "2H", "quadrupole_coupling_size_MHz": 0.195, "highest_NQR_line_MHz": 0.149}, "H3": {"Vzz_1e21_V_per_m2": 2.81, "asymmetry": 0.04, "isotope": "2H", "quadrupole_coupling_size_MHz": 0.194, "highest_NQR_line_MHz": 0.148}, "H4": {"Vzz_1e21_V_per_m2": 2.69, "asymmetry": 0.05, "isotope": "2H", "quadrupole_coupling_size_MHz": 0.186, "highest_NQR_line_MHz": 0.142}, "H5": {"Vzz_1e21_V_per_m2": 2.69, "asymmetry": 0.07, "isotope": "2H", "quadrupole_coupling_size_MHz": 0.186, "highest_NQR_line_MHz": 0.143}, "H6": {"Vzz_1e21_V_per_m2": 1.86, "asymmetry": 0.21, "isotope": "2H", "quadrupole_coupling_size_MHz": 0.128, "highest_NQR_line_MHz": 0.103}, "H7": {"Vzz_1e21_V_per_m2": 3.16, "asymmetry": 0.09, "isotope": "2H", "quadrupole_coupling_size_MHz": 0.218, "highest_NQR_line_MHz": 0.168}, "H8": {"Vzz_1e21_V_per_m2": 2.28, "asymmetry": 0.11, "isotope": "2H", "quadrupole_coupling_size_MHz": 0.158, "highest_NQR_line_MHz": 0.123}, "P": {"Vzz_1e21_V_per_m2": -3.55, "asymmetry": 0.59}, "O1": {"Vzz_1e21_V_per_m2": 12.4, "asymmetry": 0.79, "isotope": "17O", "quadrupole_coupling_size_MHz": 7.7, "highest_NQR_line_MHz": 2.11}, "O2": {"Vzz_1e21_V_per_m2": 11.5, "asymmetry": 0.71, "isotope": "17O", "quadrupole_coupling_size_MHz": 7.1, "highest_NQR_line_MHz": 1.97}, "O3": {"Vzz_1e21_V_per_m2": 8.55, "asymmetry": 0.34, "isotope": "17O", "quadrupole_coupling_size_MHz": 5.29, "highest_NQR_line_MHz": 1.55}, "N": {"Vzz_1e21_V_per_m2": 2.06, "asymmetry": 0.98, "isotope": "14N", "quadrupole_coupling_size_MHz": 1.02, "highest_NQR_line_MHz": 1.01}, "S": {"Vzz_1e21_V_per_m2": 17.5, "asymmetry": 0.13, "isotope": "33S", "quadrupole_coupling_size_MHz": 29.4, "highest_NQR_line_MHz": 14.7}}}, "structure": {"cell": {"a": 6.536, "b": 8.948, "c": 13.582, "beta": 107.3}, "sites": [["C", "4e", 0.1431, 0.0669, 0.3308], ["C", "4e", 0.1552, 0.1712, 0.4083], ["C", "4e", 0.1935, 0.582, 0.8565], ["C", "4e", 0.2205, 0.1251, 0.5099], ["C", "4e", 0.2566, 0.6226, 0.9592], ["H", "4e", 0.095, 0.1003, 0.2506], ["H", "4e", 0.1141, 0.2127, 0.8908], ["H", "4e", 0.1865, 0.6659, 0.7981], ["H", "4e", 0.2359, 0.1997, 0.5744], ["H", "4e", 0.2965, 0.7357, 0.9866], ["H", "4e", 0.3209, 0.5547, 0.1103], ["H", "4e", 0.2957, 0.5224, 0.439], ["H", "4e", 0.4578, 0.2329, 0.7666], ["P", "4e", 0.4394, 0.5084, 0.3099], ["O", "4e", 0.2676, 0.5542, 0.3662], ["O", "4e", 0.3552, 0.1449, 0.7555], ["O", "4e", 0.4097, 0.6231, 0.224], ["N", "4e", 0.2693, 0.5191, 0.0323], ["S", "4e", 0.268, 0.5084, 0.5922]], "relaxed_in": "r²SCAN+rVV10", "starting_structure": "a measured one from the Crystallography Open Database"}, "ground_state": {"method": "r²SCAN+rVV10", "program": "dft", "energy_above_hull_meV_per_atom": 135, "magnetic_order": "none"}, "notes_on_the_results": {"notes": ["By Löwdin's projections, N's p orbital along the axis of Vzz holds 1.19 electrons, and the two across it 1.36 each on average. These counts move charge from anions to cations, so they compare only between sites with like neighbours, and to about 0.03 electron. In our tests an imbalance of under 0.2 electron followed the gradient poorly.", "Where the asymmetry is near 1, Vzz's sign and axis say little."]}, "run_times": {"this_property": ["r²SCAN+rVV10 single point with electric field gradients (76 atoms, 60 k-points): 23 s on 16 vCPUs (AMD EPYC).", "r²SCAN+rVV10 single point (76 atoms, 60 k-points): 27 s on 16 vCPUs (AMD EPYC).", "Together these used 13 vCPU-minutes."]}}